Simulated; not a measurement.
{"material": "Cu(001) on Y₂O₃(110) (bixbyite structure)", "family": "metal films on oxides and halides", "design": {"metal": "Cu(001)", "substrate": "Y2O3(110)"}, "interface": "Cu(001) on Y₂O₃(110) (bixbyite structure)", "metal_structure": "fcc", "model": "A clean film on a clean face, at 0 K. It is strained to a common cell with at least six of its atoms to a layer, and never to a smaller one or a multiple of that, even where the two lattices match, so it usually meets the face at many different sites. The work of adhesion is the work to part them, or twice the metal's surface energy if that is less. The contact angle follows from it by the Young–Dupré equation.", "method": "r²SCAN+rVV10 with PAW at 450 eV, in the DFT code. The learned potential PET-MAD searched for the face's reconstruction and the film's placing, and DFT relaxed the lowest that it found, with the ceramic's lower half held and the film's outer layers rigid. There is no dipole correction. Each material's crystal and surface energy, and an insulator's band edges, were calculated once beforehand, and aren't among this design's timed runs.", "check_against_measurements": {"summary": "The work of adhesion was compared with published wetting, mostly read at second hand (Harding 1970, Ogino 1973, Li 1992, Gladkikh 2015, and others). Nearly all is of liquid drops, whose works were divided by 0.78, the median ratio of the liquids' measured tensions to the calculated surface energies. On 46 pairs, changes were 0.73 J/m² off, against 0.84 for predicting none, but changes of substrate alone were no better than predicting none, and Fe, Co and Ni on silica came out about 1 J/m² too low. So the least change is supported only for a change of metal. A single contact angle, fitted to all pairs, does better, at 0.60. Pairs that reacted in the laboratory were left out, though some are allowed here, such as Ti on MgO. The angle was not scored, and the height and the barrier are unchecked. Three pairs that were found later, on Y₂O₃ and BaTiO₃, were missed by 0.4 to 0.6 J/m², and leave those figures nearly as they are. Only 16 of the listed crystals were compared, so the rest are unchecked, as are films of Sb, Bi and compounds.", "properties": {"work of adhesion": {"bar": "missed, with an error in a change of 0.73 J/m² where at most 0.45 was allowed, and 73% of signs right where 80% were needed", "least_change_taken_as_resolved": "0.8 J/m²"}}, "failed": {"a work of adhesion's change between two substrates": "an error in a change of 0.68 J/m², against a bar of 0.45 and 0.60 for predicting no change"}}, "work_of_adhesion_J_per_m2": 1.23, "work_to_part_J_per_m2": 1.23, "work_to_part_before_sides_relax_J_per_m2": 1.63, "work_to_part_by_PET_MAD_J_per_m2": 0.94, "given_back_as_sides_relax_J_per_m2": {"film": 0.25, "ceramic": 0.15}, "contact_angle_degrees": 113, "metal_surface_energy_J_per_m2": 2.02, "ceramic_surface_energy_mean_of_both_faces_J_per_m2": 1.51, "first_layer_above_highest_ceramic_atom_angstrom": 2.09, "first_layer_to_nearest_ceramic_atom": {"Cu–O": {"least_angstrom": 1.99, "mean_angstrom": 2.73, "film_atoms": 12, "film_atoms_near_the_least": 5, "near_means_within_angstrom": 0.35}, "Cu–Y": {"least_angstrom": 2.79, "mean_angstrom": 2.99, "film_atoms": 12, "film_atoms_near_the_least": 11, "near_means_within_angstrom": 0.35}}, "in_the_top_angstrom_of_a_cell_of_the_bare_face": "6 O and 4 Y", "area_angstrom2": 79.2, "film_principal_strains": [0.0508, -0.0093], "angle_as_laid_between_film_shortest_in_plane_bond_and_face_shortest_repeat_degrees": 35.3, "k_mesh": [3, 3, 1], "electron_barrier_with_HSE06_edges_eV": 2.28, "ceramic_HSE06_gap_on_its_mesh_eV": 5.69, "barrier_range_over_the_middle_atoms_eV": 0.31, "barrier_definition": "The bulk's HSE06 conduction edge, lined up on the electrostatic potential at the slab's middle atoms, less the slab's r²SCAN+rVV10 Fermi level. The range is the span of those atoms' line-ups. That span is between single sites of a thin, relaxed slab, and isn't the mean's error. In 173 test designs the innermost atoms alone moved the mean by at most about 0.25 eV.", "bulk_HSE06_and_r2SCAN_edges_seconds_on_16_CPUs": 275, "structure_relaxed_by_PET_MAD": {"cell_angstrom": [[-3.055, 8.641, 0.0], [-9.165, 0.0, 0.0], [0.0, 0.0, 31.948]], "elements": ["O", "Y", "O", "O", "Y", "Y", "O", "O", "Y", "O", "Y", "O", "O", "O", "Y", "Y", "O", "O", "O", "Y", "O", "Y", "O", "O", "Y", "Y", "O", "O", "Y", "O", "Y", "O", "O", "O", "Y", "Y", "O", "O", "O", "Y", "O", "Y", "O", "O", "Y", "Y", "O", "O", "Y", "O", "Y", "O", "O", "O", "Y", "Y", "O", "O", "O", "Y", "O", "Y", "O", "O", "Y", "Y", "O", "O", "Y", "O", "Y", "O", "O", "O", "Y", "Y", "O", "O", "O", "Y", "Cu", "Cu", "Cu", "Cu", "Cu", "Cu", "Cu", "Cu", "Cu", "Cu", "Cu", "Cu", "Cu", "Cu", "Cu", "Cu", "Cu", "Cu", "Cu", "Cu", "Cu", "Cu", "Cu", "Cu", "Cu", "Cu", "Cu", "Cu", "Cu", "Cu", "Cu", "Cu", "Cu", "Cu", "Cu", "Cu", "Cu", "Cu", "Cu", "Cu", "Cu", "Cu", "Cu", "Cu", "Cu", "Cu", "Cu", "Cu"], "positions_angstrom": [[-3.92, 4.39, 5.5], [-7.374, 8.434, 5.7], [-6.876, 6.312, 5.565], [-9.703, 2.736, 5.732], [-4.6, 6.423, 5.876], [-7.662, 2.129, 5.909], [-5.504, 1.663, 5.784], [-2.401, 6.682, 6.081], [-1.822, 4.477, 6.059], [-5.33, 8.624, 6.123], [-4.784, 3.307, 7.224], [-8.303, 0.817, 7.447], [-8.297, 7.821, 7.514], [-7.094, 3.423, 7.501], [-7.466, 5.655, 7.609], [-1.335, 1.385, 7.526], [-9.658, 5.267, 7.75], [-5.146, 5.54, 7.792], [-2.595, 3.245, 7.749], [-10.524, 7.386, 7.859], [-2.322, 0.101, 9.156], [-7.428, 2.013, 9.287], [-5.114, 2.201, 9.238], [-2.597, 6.333, 9.424], [-4.58, 0.002, 9.524], [-1.542, 4.313, 9.504], [-9.64, 2.306, 9.548], [-7.107, 6.431, 9.734], [-4.792, 6.62, 9.734], [-9.907, 8.563, 9.817], [-1.72, 1.218, 11.097], [-9.642, 5.394, 11.198], [-7.105, 3.055, 11.22], [-2.582, 3.374, 11.29], [-10.891, 7.281, 11.364], [-4.781, 2.96, 11.364], [-5.115, 5.175, 11.445], [-3.914, 0.801, 11.519], [-3.914, 7.835, 11.528], [-7.44, 5.26, 11.606], [-6.963, 0.004, 12.94], [-10.496, 4.179, 12.996], [-0.718, 1.924, 13.011], [-6.836, 6.785, 13.181], [-7.633, 2.159, 13.259], [-4.581, 6.479, 13.237], [-2.333, 6.157, 13.33], [-5.375, 2.392, 13.482], [-4.766, 0.128, 13.492], [-8.313, 4.312, 13.596], [-10.884, 7.702, 14.863], [-5.248, 5.126, 14.983], [-2.188, 3.52, 14.982], [-4.052, 7.778, 15.066], [-1.322, 1.353, 15.1], [-7.444, 5.67, 15.133], [-3.528, 0.925, 15.203], [-8.149, 1.272, 15.309], [-8.689, 7.539, 15.301], [-4.372, 3.084, 15.325], [-8.425, 4.429, 16.783], [-4.406, 6.328, 16.774], [-11.231, 6.498, 16.728], [-5.627, 2.023, 16.912], [-1.514, 4.302, 17.021], [-7.642, 8.609, 17.056], [-6.586, 6.607, 17.126], [-0.957, 2.118, 17.216], [-7.81, 2.291, 17.322], [-3.762, 4.244, 17.325], [-7.844, 5.528, 18.66], [-3.463, 1.158, 18.524], [-4.002, 7.335, 18.791], [-8.715, 7.646, 18.802], [-4.698, 2.934, 18.724], [-10.886, 7.272, 18.751], [-8.249, 0.819, 18.913], [-10.072, 5.151, 19.062], [-6.806, 3.548, 19.048], [-1.373, 0.828, 18.927], [-16.753, 10.04, 21.264], [-14.832, 8.533, 21.405], [-12.968, 6.977, 20.865], [-20.314, 9.458, 20.915], [-17.988, 7.946, 20.825], [-16.204, 6.345, 21.371], [-14.236, 4.889, 21.272], [-15.32, 12.078, 21.309], [-13.274, 10.725, 21.425], [-19.924, 5.368, 20.928], [-17.835, 4.164, 21.285], [-18.825, 11.538, 20.996], [-17.124, 11.745, 22.943], [-15.032, 10.323, 23.012], [-12.88, 8.812, 22.848], [-20.557, 11.014, 22.912], [-18.634, 9.564, 22.764], [-16.638, 8.158, 22.951], [-14.443, 6.722, 22.96], [-12.38, 5.415, 22.818], [-10.435, 3.911, 22.971], [-20.064, 7.46, 22.537], [-18.131, 6.049, 22.844], [-16.061, 4.53, 22.946], [-16.802, 9.966, 24.668], [-14.765, 8.526, 24.668], [-12.728, 7.086, 24.668], [-20.366, 9.246, 24.668], [-18.329, 7.806, 24.668], [-16.293, 6.366, 24.668], [-14.256, 4.926, 24.668], [-15.274, 12.127, 24.668], [-13.238, 10.686, 24.668], [-19.857, 5.646, 24.668], [-17.82, 4.206, 24.668], [-18.838, 11.406, 24.668], [-17.056, 11.767, 26.448], [-15.02, 10.326, 26.448], [-12.983, 8.886, 26.448], [-20.621, 11.046, 26.448], [-18.584, 9.606, 26.448], [-16.547, 8.166, 26.448], [-14.51, 6.726, 26.448], [-12.474, 5.286, 26.448], [-10.437, 3.846, 26.448], [-20.111, 7.446, 26.448], [-18.075, 6.006, 26.448], [-16.038, 4.566, 26.448]]}, "structure_relaxed_by_DFT": {"cell_angstrom": [[-3.055, 8.641, 0.0], [-9.165, 0.0, 0.0], [0.0, 0.0, 31.948]], "elements": ["O", "Y", "O", "O", "Y", "Y", "O", "O", "Y", "O", "Y", "O", "O", "O", "Y", "Y", "O", "O", "O", "Y", "O", "Y", "O", "O", "Y", "Y", "O", "O", "Y", "O", "Y", "O", "O", "O", "Y", "Y", "O", "O", "O", "Y", "O", "Y", "O", "O", "Y", "Y", "O", "O", "Y", "O", "Y", "O", "O", "O", "Y", "Y", "O", "O", "O", "Y", "O", "Y", "O", "O", "Y", "Y", "O", "O", "Y", "O", "Y", "O", "O", "O", "Y", "Y", "O", "O", "O", "Y", "Cu", "Cu", "Cu", "Cu", "Cu", "Cu", "Cu", "Cu", "Cu", "Cu", "Cu", "Cu", "Cu", "Cu", "Cu", "Cu", "Cu", "Cu", "Cu", "Cu", "Cu", "Cu", "Cu", "Cu", "Cu", "Cu", "Cu", "Cu", "Cu", "Cu", "Cu", "Cu", "Cu", "Cu", "Cu", "Cu", "Cu", "Cu", "Cu", "Cu", "Cu", "Cu", "Cu", "Cu", "Cu", "Cu", "Cu", "Cu"], "positions_angstrom": [[-3.92, 4.39, 5.5], [-7.374, 8.434, 5.7], [-6.876, 6.312, 5.565], [-9.703, 2.736, 5.732], [-4.6, 6.423, 5.876], [-7.662, 2.129, 5.909], [-5.504, 1.663, 5.784], [-2.401, 6.682, 6.081], [-1.822, 4.477, 6.059], [-5.33, 8.624, 6.123], [-4.784, 3.307, 7.224], [-8.303, 0.817, 7.447], [-8.297, 7.821, 7.514], [-7.094, 3.423, 7.501], [-7.466, 5.655, 7.609], [-1.335, 1.385, 7.526], [-9.658, 5.267, 7.75], [-5.146, 5.54, 7.792], [-2.595, 3.245, 7.749], [-10.524, 7.386, 7.859], [-2.322, 0.101, 9.156], [-7.428, 2.013, 9.287], [-5.114, 2.201, 9.238], [-2.597, 6.333, 9.424], [-4.58, 0.002, 9.524], [-1.542, 4.313, 9.504], [-9.64, 2.306, 9.548], [-7.107, 6.431, 9.734], [-4.792, 6.62, 9.734], [-9.907, 8.563, 9.817], [-1.72, 1.218, 11.097], [-9.642, 5.394, 11.198], [-7.105, 3.055, 11.22], [-2.582, 3.374, 11.29], [-10.891, 7.281, 11.364], [-4.781, 2.96, 11.364], [-5.115, 5.175, 11.445], [-3.914, 0.801, 11.519], [-3.914, 7.835, 11.528], [-7.44, 5.26, 11.606], [-6.966, 0.009, 12.921], [-10.492, 4.179, 12.989], [-0.715, 1.925, 12.996], [-6.835, 6.792, 13.165], [-7.632, 2.162, 13.254], [-4.58, 6.481, 13.233], [-2.331, 6.158, 13.316], [-5.375, 2.391, 13.47], [-4.773, 0.132, 13.485], [-8.308, 4.315, 13.579], [-10.886, 7.709, 14.848], [-5.245, 5.122, 14.958], [-2.182, 3.517, 14.959], [-4.049, 7.784, 15.046], [-1.316, 1.359, 15.091], [-7.438, 5.68, 15.116], [-3.522, 0.928, 15.176], [-8.149, 1.272, 15.287], [-8.693, 7.545, 15.273], [-4.364, 3.082, 15.312], [-8.421, 4.442, 16.742], [-4.398, 6.327, 16.746], [-11.226, 6.494, 16.691], [-5.626, 2.026, 16.875], [-1.509, 4.304, 17.0], [-7.64, 8.617, 17.024], [-6.577, 6.616, 17.083], [-0.94, 2.129, 17.186], [-7.806, 2.308, 17.295], [-3.759, 4.242, 17.291], [-7.83, 5.541, 18.622], [-3.441, 1.178, 18.45], [-3.99, 7.332, 18.74], [-8.71, 7.655, 18.769], [-4.691, 2.938, 18.697], [-10.88, 7.272, 18.714], [-8.232, 0.814, 18.865], [-10.057, 5.164, 19.005], [-6.803, 3.56, 18.993], [-1.366, 0.824, 18.89], [-16.754, 10.051, 21.217], [-14.86, 8.521, 21.322], [-13.011, 6.943, 20.796], [-20.314, 9.498, 20.858], [-17.957, 7.972, 20.768], [-16.199, 6.346, 21.318], [-14.245, 4.884, 21.221], [-15.327, 12.08, 21.256], [-13.28, 10.756, 21.349], [-19.931, 5.322, 20.859], [-17.835, 4.16, 21.23], [-18.823, 11.542, 20.955], [-17.124, 11.75, 22.877], [-15.024, 10.316, 22.933], [-12.886, 8.813, 22.74], [-20.572, 11.022, 22.843], [-18.639, 9.563, 22.705], [-16.633, 8.164, 22.883], [-14.451, 6.732, 22.891], [-12.386, 5.412, 22.751], [-10.437, 3.906, 22.906], [-20.076, 7.448, 22.41], [-18.142, 6.052, 22.757], [-16.074, 4.543, 22.88], [-16.806, 9.97, 24.571], [-14.769, 8.53, 24.571], [-12.732, 7.09, 24.571], [-20.37, 9.25, 24.571], [-18.334, 7.81, 24.571], [-16.297, 6.37, 24.571], [-14.26, 4.929, 24.571], [-15.278, 12.13, 24.571], [-13.242, 10.69, 24.571], [-19.861, 5.65, 24.571], [-17.824, 4.209, 24.571], [-18.843, 11.41, 24.571], [-17.061, 11.77, 26.351], [-15.024, 10.33, 26.351], [-12.987, 8.89, 26.351], [-20.625, 11.05, 26.351], [-18.588, 9.61, 26.351], [-16.551, 8.17, 26.351], [-14.515, 6.73, 26.351], [-12.478, 5.29, 26.351], [-10.441, 3.849, 26.351], [-20.116, 7.45, 26.351], [-18.079, 6.01, 26.351], [-16.042, 4.569, 26.351]]}, "run_times": ["search of a film's placings with PET-MAD (128 atoms): 135 s on 16 vCPUs (AMD EPYC).", "r²SCAN+rVV10 relaxation of a slab, 5 runs (48 to 128 atoms): 41 to 649 s each on 16 vCPUs (AMD EPYC, Intel Xeon).", "r²SCAN+rVV10 levels of a slab (128 atoms): 186 s on 16 vCPUs (AMD EPYC)."]}